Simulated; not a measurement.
{"material": "amorphous SiO₂/largely crystalline HfO₂ with an oxide layer of 75% W and 25% Y", "family": "dipole layers between amorphous silica and largely crystalline hafnia", "design": {"dopant": "Y", "codopant": "W", "share": 75}, "added_cations_1e14_per_cm2": {"W": 5.44, "Y": 1.81}, "method": "Learned potentials made this structure. NEP89 quenched the two films, and PET-MAD relaxed them, and then, with every mass set to 25 u, melted the middle of the stack at 5000 K, held it at 3200 K for 4.5 ps, cooled it to 1400 K in 9 ps and then to 100 K, and relaxed it. r²SCAN at 500 eV (PAW, Γ point, dipole correction) then relaxed it for up to 12 steps, towards 0.12 eV/Å. Atoms tagged 0 stayed where the potentials put them, and those tagged 2 moved as one body. The undoped stacks' and crystalline oxides' values were calculated beforehand in the DFT code, with the same PAW files. A threshold shift is the vacuum step of a blank, which is the same stack with a layer of HfO₂, less this stack's.", "check_against_measurements": "This method missed its check: for six elements, differences between mean shifts were 0.32 V off, where 0.25 was allowed and predicting no change gives 0.44. That supports a large change's direction, and not its size. The other quantities are unchecked. No measured shift was compared for W. Measured with Y alone, in other stacks: −0.14 V for 0.1 nm of its oxide, and −0.22 V for 0.7 nm (Zheng et al., IEEE Transactions on Electron Devices, 2022).", "limits": "There is no silicon channel, gate metal or fixed charge, and the layer was put at the interface by hand. The potentials have no explicit long-range electrostatics. PET-MAD's energies favour large dipoles more than r²SCAN's do, so it probably exaggerates differences between layers. The slab's free faces can set its gap. The melt's height is fixed by an assumed volume for each oxide, which the added thickness mostly repeats.", "note": "This is one small glass. Its step scatters from glass to glass by 0.6 to 1.2 V, depending on the layer, so only the mean of many is a prediction. A state's shares are as the DFT code divides it among the atoms, and another division would give other shares.", "zero_of_the_shifts": "The blank only adds HfO₂ to HfO₂, which should shift nothing, yet its vacuum step lies 0.26 ± 0.05 V from that of the stack with no layer, for an unknown cause. So the zero of these shifts is unsure by about that much, and those from the blank were mostly more negative than the measured ones. This layer's mean shift is negative from the blank and positive from the stack with no layer, so the calculation doesn't show which way it moves a threshold.", "threshold_shift_of_all_cells_V": {"mean": -0.235, "standard_error": 0.076, "cells": 127, "mean_from_the_stack_with_no_layer": 0.027}, "r2SCAN": {"vacuum_step_hafnia_less_silica_eV": -1.615, "slab_gap_eV": 2.792, "highest_filled_state_shares": {"Si": 0.02, "O": 0.96, "Hf": 0.0, "W": 0.01, "Y": 0.01}, "lowest_empty_state_shares": {"Si": 0.01, "O": 0.41, "Hf": 0.03, "W": 0.55, "Y": 0.0}, "threshold_shift_V": 0.242, "largest_force_left_eV_per_angstrom": 0.106, "dopants": {"W": {"effective_coordination_number": 4.39, "oxygen_bond_angstrom": 1.821, "share_of_its_oxygens_on_Si": 0.35, "share_of_its_oxygens_on_Hf": 0.23}, "Y": {"effective_coordination_number": 5.79, "oxygen_bond_angstrom": 2.278, "share_of_its_oxygens_on_Si": 0.23, "share_of_its_oxygens_on_Hf": 0.31}}, "Si_O_Si_bridges": 43, "oxygens_on_one_Si": 10, "O_O_bonds": 0}, "structure_from_the_learned_potentials": {"cell_angstrom": [10.5, 10.5, 30.0], "elements": "Si Si Si O Si O Si O O O O Si Si Si Si O O Si O Si Si O O Si O Si O O Si O O Si O Si O Si Si O Si Si Si O O O O O O O O Si O O O O Si O O O O O O O O O O O O O O O O O O Hf Hf O O O O O O O O O Hf O O O O O O O O Hf O O O Hf O Hf O O Hf O Hf Hf Hf O O O Hf O O Hf Hf O O Hf O O Hf Hf O O O Hf Hf O O Hf Hf O Hf O O O O Hf Hf O O Hf O O W O W O O O O O W O O O O Y O O O W O O O O W O O O O W Y", "tags": "10111100011101110101110110100110100001000111000001010100100100000101011121111211211122212221211122121122112222222211222211212111121121211212122111111111111111111111111111111", "positions_angstrom": [[4.325, 7.35, 10.014], [4.583, 10.281, 6.074], [4.213, 5.262, 12.63], [0.101, 2.708, 11.272], [9.223, 6.819, 12.106], [8.433, 3.716, 10.024], [7.96, 3.932, 8.46], [3.571, 0.845, 5.316], [2.392, 4.998, 7.578], [2.831, 6.202, 12.742], [5.775, 6.738, 9.643], [6.761, 5.468, 13.453], [2.43, 1.911, 5.833], [1.516, 2.764, 12.066], [4.336, 3.011, 10.565], [3.267, 0.64, 9.889], [4.439, 0.126, 7.677], [1.369, 5.62, 13.308], [9.932, 1.533, 7.332], [9.089, 2.392, 10.757], [6.674, 2.462, 12.518], [4.363, 8.046, 11.496], [4.771, 2.489, 8.855], [0.038, 9.261, 11.735], [4.442, 4.541, 11.179], [3.667, 1.329, 8.478], [4.089, 8.752, 9.269], [2.744, 3.464, 5.405], [8.448, 7.494, 6.631], [5.492, 6.244, 12.801], [2.753, 2.777, 11.005], [3.612, 7.319, 6.361], [3.157, 6.323, 9.658], [7.721, 10.218, 5.892], [0.664, 5.128, 5.712], [2.115, 6.365, 8.41], [6.062, 6.389, 8.1], [8.104, 1.966, 11.969], [2.249, 4.91, 5.953], [8.604, 1.15, 8.186], [9.87, 1.815, 5.728], [1.522, 4.051, 13.06], [10.24, 9.0, 10.114], [8.989, 6.738, 10.484], [9.361, 3.34, 5.391], [0.924, 1.578, 5.264], [7.606, 2.42, 8.001], [9.434, 7.773, 7.909], [8.337, 8.736, 5.59], [9.96, 7.548, 9.416], [4.711, 6.505, 7.239], [5.422, 2.22, 11.494], [7.852, 10.403, 7.505], [6.479, 1.741, 13.976], [9.651, 4.77, 6.135], [9.295, 4.494, 7.707], [0.712, 6.547, 9.164], [6.132, 10.405, 5.547], [3.072, 6.178, 5.305], [8.1, 6.248, 13.1], [4.128, 8.732, 5.775], [7.008, 7.414, 7.325], [8.808, 6.131, 5.8], [6.715, 4.896, 8.089], [2.352, 7.602, 7.371], [9.408, 8.356, 12.501], [8.712, 0.802, 5.149], [1.528, 8.729, 11.915], [2.51, 1.845, 7.46], [9.075, 1.126, 9.729], [6.082, 10.299, 10.531], [0.112, 6.055, 12.44], [8.721, 1.616, 24.778], [3.219, 6.749, 20.666], [8.353, 10.328, 20.756], [2.039, 5.041, 20.794], [1.394, 9.56, 14.571], [8.691, 3.367, 22.823], [9.325, 0.612, 15.043], [7.067, 3.371, 19.181], [1.037, 8.602, 24.851], [4.177, 4.395, 13.997], [1.274, 1.418, 15.841], [10.106, 6.849, 19.287], [4.846, 5.104, 23.307], [8.725, 8.609, 24.787], [8.688, 10.356, 22.831], [4.248, 0.48, 18.917], [5.966, 3.358, 23.011], [3.476, 1.609, 24.79], [8.694, 6.866, 22.822], [4.553, 3.304, 19.197], [0.721, 6.861, 23.022], [3.219, 3.286, 20.68], [2.026, 1.551, 21.001], [1.848, 3.075, 18.951], [3.477, 8.6, 24.778], [7.435, 6.858, 24.404], [9.833, 3.277, 19.246], [10.101, 5.113, 23.309], [1.269, 6.212, 14.839], [9.907, 8.675, 21.095], [7.43, 3.362, 24.404], [3.442, 6.838, 22.829], [8.562, 6.808, 20.703], [3.23, 10.411, 20.57], [10.101, 8.608, 23.32], [3.436, 10.361, 22.833], [3.437, 3.349, 22.824], [3.475, 5.096, 24.784], [10.102, 1.61, 23.316], [1.034, 1.61, 24.846], [1.032, 5.11, 24.842], [7.433, 10.36, 24.412], [5.986, 8.408, 19.523], [9.806, 1.576, 21.224], [0.714, 3.36, 23.025], [2.186, 10.356, 24.421], [6.286, 8.606, 24.835], [0.715, 10.357, 23.038], [8.413, 3.371, 20.735], [5.9, 5.066, 19.485], [6.28, 5.109, 24.833], [1.707, 1.62, 13.215], [8.722, 5.117, 24.774], [0.561, 4.942, 19.374], [5.934, 1.661, 19.455], [5.618, 5.111, 17.413], [7.314, 1.626, 20.986], [2.185, 6.852, 24.414], [0.454, 8.76, 19.278], [2.106, 8.489, 20.395], [4.845, 1.61, 23.313], [4.638, 6.805, 19.334], [6.283, 1.615, 24.836], [4.611, 1.579, 21.158], [7.182, 6.794, 19.168], [4.853, 8.604, 23.311], [0.502, 1.587, 19.626], [5.96, 10.359, 23.027], [4.573, 8.745, 21.06], [2.185, 3.356, 24.412], [5.967, 6.854, 23.013], [7.339, 5.116, 20.997], [1.564, 6.369, 16.786], [6.401, 5.278, 15.03], [4.761, 4.762, 15.893], [6.829, 1.392, 16.987], [4.211, 3.141, 16.311], [10.332, 0.155, 12.561], [0.959, 8.007, 17.171], [4.042, 10.306, 12.495], [5.345, 9.408, 15.908], [4.117, 0.196, 16.005], [6.836, 4.034, 12.748], [8.339, 3.064, 15.48], [1.714, 0.055, 18.894], [3.065, 8.525, 13.29], [7.391, 8.507, 21.025], [6.859, 9.917, 15.154], [0.348, 5.157, 17.185], [7.668, 1.494, 15.425], [9.867, 5.064, 21.119], [2.174, 6.194, 18.556], [6.822, 10.294, 19.357], [5.638, 8.692, 17.508], [0.602, 0.595, 14.351], [4.586, 8.142, 14.934], [3.37, 5.925, 16.227], [9.707, 10.41, 19.187], [4.57, 5.036, 21.155], [4.442, 9.942, 10.772], [2.994, 1.546, 17.33]]}, "structure_after_r2SCAN": {"cell_angstrom": [10.5, 10.5, 30.0], "elements": "Si Si Si O Si O Si O O O O Si Si Si Si O O Si O Si Si O O Si O Si O O Si O O Si O Si O Si Si O Si Si Si O O O O O O O O Si O O O O Si O O O O O O O O O O O O O O O O O O Hf Hf O O O O O O O O O Hf O O O O O O O O Hf O O O Hf O Hf O O Hf O Hf Hf Hf O O O Hf O O Hf Hf O O Hf O O Hf Hf O O O Hf Hf O O Hf Hf O Hf O O O O Hf Hf O O Hf O O W O W O O O O O W O O O O Y O O O W O O O O W O O O O W Y", "tags": "10111100011101110101110110100110100001000111000001010100100100000101011121111211211122212221211122121122112222222211222211212111121121211212122111111111111111111111111111111", "positions_angstrom": [[4.319, 7.384, 9.994], [4.583, 10.281, 6.074], [4.415, 5.148, 12.333], [0.149, 2.622, 11.269], [9.388, 6.662, 11.997], [8.475, 3.658, 10.017], [7.96, 3.932, 8.46], [3.571, 0.845, 5.316], [2.392, 4.998, 7.578], [2.996, 6.001, 12.48], [5.776, 6.801, 9.619], [6.934, 5.29, 13.216], [2.43, 1.911, 5.833], [1.567, 2.654, 12.063], [4.382, 2.918, 10.487], [3.321, 0.679, 9.925], [4.439, 0.126, 7.677], [1.529, 5.481, 13.053], [9.932, 1.533, 7.332], [9.144, 2.322, 10.726], [6.723, 2.28, 12.394], [4.398, 8.001, 11.504], [4.771, 2.489, 8.855], [0.143, 9.157, 11.696], [4.633, 4.47, 10.874], [3.667, 1.329, 8.478], [4.03, 8.803, 9.311], [2.744, 3.464, 5.405], [8.448, 7.494, 6.631], [5.722, 6.086, 12.498], [2.813, 2.81, 11.038], [3.612, 7.319, 6.361], [3.164, 6.342, 9.647], [7.721, 10.218, 5.892], [0.664, 5.128, 5.712], [2.115, 6.365, 8.41], [6.062, 6.389, 8.1], [8.16, 1.772, 11.89], [2.249, 4.91, 5.953], [8.604, 1.15, 8.186], [9.87, 1.815, 5.728], [1.544, 3.896, 13.117], [10.257, 8.944, 10.104], [8.981, 6.689, 10.419], [9.361, 3.34, 5.391], [0.924, 1.578, 5.264], [7.606, 2.42, 8.001], [9.434, 7.773, 7.909], [8.337, 8.736, 5.59], [9.965, 7.514, 9.387], [4.711, 6.505, 7.239], [5.416, 2.086, 11.446], [7.852, 10.403, 7.505], [6.507, 1.536, 13.841], [9.651, 4.77, 6.135], [9.295, 4.494, 7.707], [0.707, 6.508, 9.144], [6.132, 10.405, 5.547], [3.072, 6.178, 5.305], [8.334, 6.006, 13.007], [4.128, 8.732, 5.775], [7.008, 7.414, 7.325], [8.808, 6.131, 5.8], [6.715, 4.896, 8.089], [2.352, 7.602, 7.371], [9.64, 8.152, 12.514], [8.712, 0.802, 5.149], [1.675, 8.712, 11.776], [2.51, 1.845, 7.46], [9.129, 1.072, 9.694], [6.088, 10.197, 10.626], [0.311, 5.884, 12.114], [9.014, 0.99, 24.313], [3.468, 6.15, 20.215], [8.638, 9.709, 20.3], [2.31, 4.434, 20.344], [1.383, 9.362, 14.489], [8.983, 2.741, 22.359], [9.392, 0.464, 15.005], [7.294, 2.774, 18.773], [1.329, 7.976, 24.387], [4.392, 4.157, 13.607], [1.432, 1.173, 15.779], [10.365, 6.243, 18.863], [5.138, 4.478, 22.843], [9.017, 7.982, 24.323], [8.981, 9.729, 22.367], [4.524, -0.175, 18.5], [6.258, 2.732, 22.547], [3.768, 0.983, 24.325], [8.986, 6.24, 22.358], [4.738, 2.576, 18.652], [1.013, 6.234, 22.558], [3.49, 2.675, 20.227], [2.299, 0.97, 20.539], [2.1, 2.524, 18.523], [3.769, 7.973, 24.313], [7.727, 6.231, 23.94], [10.083, 2.68, 18.767], [10.394, 4.486, 22.844], [1.47, 6.22, 14.515], [10.173, 8.07, 20.663], [7.722, 2.736, 23.939], [3.734, 6.212, 22.365], [8.836, 6.2, 20.248], [3.491, 9.795, 20.137], [10.394, 7.981, 22.856], [3.728, 9.735, 22.368], [3.729, 2.722, 22.36], [3.767, 4.469, 24.319], [10.394, 0.984, 22.852], [1.327, 0.984, 24.382], [1.324, 4.484, 24.377], [7.725, 9.733, 23.947], [6.253, 7.804, 19.085], [10.1, 0.965, 20.753], [1.006, 2.734, 22.561], [2.478, 9.73, 23.957], [6.578, 7.979, 24.371], [1.007, 9.731, 22.573], [8.69, 2.754, 20.277], [6.19, 4.481, 19.067], [6.573, 4.482, 24.369], [1.766, 1.462, 13.158], [9.014, 4.49, 24.31], [0.822, 4.341, 18.931], [6.209, 1.021, 19.013], [5.779, 4.535, 17.052], [7.61, 1.002, 20.531], [2.477, 6.226, 23.95], [0.743, 8.188, 18.873], [2.376, 7.881, 20.026], [5.137, 0.983, 22.849], [4.906, 6.206, 18.915], [6.575, 0.989, 24.372], [4.888, 0.974, 20.715], [7.442, 6.175, 18.724], [5.145, 7.977, 22.847], [0.776, 0.986, 19.148], [6.253, 9.733, 22.563], [4.862, 8.143, 20.615], [2.478, 2.73, 23.948], [6.259, 6.228, 22.548], [7.633, 4.511, 20.571], [1.774, 5.958, 16.438], [6.539, 5.094, 14.775], [4.944, 4.351, 15.502], [6.752, 0.89, 16.792], [4.437, 2.677, 15.745], [10.374, 0.029, 12.526], [1.178, 7.593, 16.857], [4.039, 10.195, 12.588], [5.562, 8.938, 15.536], [4.208, -0.407, 15.657], [6.99, 3.839, 12.564], [8.202, 2.791, 15.511], [1.99, -0.576, 18.541], [3.053, 8.349, 13.296], [7.665, 7.887, 20.576], [7.028, 9.624, 14.809], [0.618, 4.665, 16.707], [7.664, 1.191, 15.277], [10.155, 4.434, 20.662], [2.41, 5.71, 18.188], [7.12, 9.667, 18.91], [5.902, 8.098, 17.067], [0.669, 0.434, 14.298], [4.886, 7.699, 14.486], [3.546, 5.494, 15.859], [9.97, 9.806, 18.726], [4.85, 4.371, 20.677], [4.431, 9.92, 10.852], [3.399, 1.184, 17.016]]}, "run_times": ["melt and quench of 2 cells with the learned potential PET-MAD, 64 runs (173 atoms): 2,105 to 6,368 s each on 4 vCPUs (AMD EPYC, Intel Xeon).", "r²SCAN relaxation, 128 runs (173 atoms): 142 to 796 s each on 16 vCPUs (AMD EPYC, Intel Xeon).", "HSE06 single point, 4 runs (173 atoms): 520 to 941 s each on 16 vCPUs (AMD EPYC, Intel Xeon)."]}